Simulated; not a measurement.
{"formula": "Nb4InSnC2", "space_group": "P-6m2", "property": "orbital make-up of the electronic states", "method": {"name": "r²SCAN, with Löwdin's projections of the states", "program": "our DFT code", "known_error": "In our tests on 61 crystals, our DFT code and VASP agreed within 0.05 eV on a centre and 1 point on a share nine times in ten, but another choice of orbitals often changes a share by 10 to 60% of itself, and typically moves a centre by 0.1 eV, or by 0.3 for an early metal's d and 0.7 for a metal's p."}, "notes": ["Our DFT code projects the states on free atoms' orbitals, made orthogonal by Löwdin's method, and our own script averages over energy, so counts and shares are approximate.", "A shell's centre is the mean energy of the middle 80% of its filled states, over all its element's atoms, and its marks are the means around their 10% and 90% points. Its count includes its share of the bonds, so a formally empty shell has one too.", "Energies are from the Fermi level, and states are counted down to −17 eV. A shell may have gaps between its marks, so its centre is a mean and needn't be a level. Weight in a distant band can pull a mark far out, and the centre too.", "Densities of states are of both spins, and are converged to about 5%, except beside narrow peaks and in dips. Those at the Fermi level are averaged over about 0.1 eV, so beside a steep edge they take in its tail.", "The rest of the states lies in shells that aren't named, such as most elements' outer s, or in no orbital, as between the atoms. Most metals' empty p shells aren't projected on, so their neighbours' counts and shares take in part of that weight.", "These states are calculated without spin–orbit coupling, which would split In 5p and Sn 5p."], "structure": {"cell": {"a": 3.218, "c": 14.137}, "sites": [["Nb", "2g", 0, 0, 0.3355], ["Nb", "2h", "1/3", "2/3", 0.1699], ["In", "1a", 0, 0, 0], ["Sn", "1d", "1/3", "2/3", 0.5], ["C", "2i", "2/3", "1/3", 0.2519]], "relaxed_in": "r²SCAN", "starting_structure": "a calculated one from the Open Quantum Materials Database"}, "values": {"filled_shells": {"Nb 4d": {"electrons_per_atom": 4.1, "centre_eV": -3.18, "lower_mark_eV": null, "upper_mark_eV": -0.5}, "In 5s": {"electrons_per_atom": 1.1, "centre_eV": -5.92, "lower_mark_eV": -8.6, "upper_mark_eV": -2.9}, "In 5p": {"electrons_per_atom": 2.1, "centre_eV": -3.16, "lower_mark_eV": -7.3, "upper_mark_eV": -1.3}, "Sn 5s": {"electrons_per_atom": 1.3, "centre_eV": -8.09, "lower_mark_eV": -10.7, "upper_mark_eV": -3.8}, "Sn 5p": {"electrons_per_atom": 2.7, "centre_eV": -3.82, "lower_mark_eV": null, "upper_mark_eV": -1.4}, "C 2p": {"electrons_per_atom": 3.1, "centre_eV": -4.73, "lower_mark_eV": -6.0, "upper_mark_eV": -3.4}}, "states_at_the_fermi_level_per_eV_per_atom": 0.45, "mean_states_per_eV_per_atom_in_ranges_from_the_fermi_level": {"−1.5 to 0 eV": 0.39, "−0.3 to 0 eV": 0.51, "0 to 0.3 eV": 0.42, "0 to 1.5 eV": 0.57}, "shares_at_the_fermi_level_percent": {"Nb 4d": 78, "Sn 5p": 6, "C 2p": 5, "In 5p": 4, "Sn 5s": 2, "In 5s": 1, "the rest": 3}, "states_at_the_fermi_level_per_eV_per_atom_of_its_element": {"Nb 4d": 0.71, "In 5s": 0.03, "In 5p": 0.16, "Sn 5s": 0.082, "Sn 5p": 0.23, "C 2p": 0.095}}, "ground_state": {"method": "r²SCAN", "program": "our DFT code", "energy_above_hull_meV_per_atom": 6, "magnetic_order": "none"}, "notes_on_the_results": {"notes": ["Part of Nb 4d lies far down, among the s bands, which pull its lower mark down to −7.7 eV, so that isn't given as a value.", "Part of Sn 5p lies far down, among the s bands, which pull its lower mark down to −8.2 eV, so that isn't given as a value.", "Within 1.5 eV of the Fermi level the density of states, per eV and atom and averaged over about 0.1 eV, is highest (0.75) at +0.85 eV. Within 1.5 eV of the Fermi level it is lowest (0.24) at −1.45 eV."]}, "run_times": {"this_property": ["Our DFT code, r²SCAN single point with density of states (8 atoms, 507 k-points, 2,645-point k-mesh for the density of states): 53 s on 4 vCPUs (AMD EPYC)."]}}